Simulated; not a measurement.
{"material": "Ca(111) on Mo₂C(111) (ζ-Fe₂N structure)", "family": "metal films on conducting carbides and nitrides", "design": {"metal": "Ca(111)", "substrate": "Mo2C(111)"}, "interface": "Ca(111) on Mo₂C(111) (ζ-Fe₂N structure)", "metal_structure": "fcc", "model": "A clean film on a clean face, at 0 K. It is strained to a common cell with at least six of its atoms to a layer, and never to a smaller one or a multiple of that, even where the two lattices match, so it usually meets the face at many different sites. The work of adhesion is the work to part them, or twice the metal's surface energy if that is less. The contact angle follows from it by the Young–Dupré equation.", "method": "r²SCAN+rVV10 with PAW at 450 eV, in the DFT code. The learned potential PET-MAD searched for the face's reconstruction and the film's placing, and DFT relaxed the lowest that it found, with the ceramic's lower half held and the film's outer layers rigid. There is no dipole correction. Each material's crystal and surface energy, and an insulator's band edges, were calculated once beforehand, and aren't among this design's timed runs.", "check_against_measurements": {"summary": "The work of adhesion was compared with published wetting, mostly read at second hand (Samsonov 1980, Xiao 1996, Nicholas 1998, Frage 2002, and others). Nearly all is of liquid drops, whose works were divided by 0.78, the median ratio of the liquids' measured tensions to the calculated surface energies. Only six pairs on these crystals were scored, too few for a verdict. Changes between Ag, Cu, Co and Ni on TiN were 0.89 J/m² off, against 1.68 for predicting none. The one change of substrate was 2.7 J/m² off, against a single doubtful angle for Co on ZrN, so the least change is supported only for a change of metal. On TiN and TiC, Ag, Cu, Co and Sn came out 0.5 to 1.2 J/m² too high. Pairs that reacted in the laboratory or were disputed were left out, though some are allowed here, such as Co on TiC. The angle was not scored, and the height is unchecked. Those six are all on the rock salt structure. Two that were found later, Cu on Mo₂C and Ag on Ti₂SnC, were missed by 0.1 and 0.2 J/m². The second was calculated to wet fully, so its value is just twice silver's surface energy. The other structures are unchecked, as are films of Sb, Bi and compounds.", "properties": {"work of adhesion": {"bar": "missed, with an error in a change of 1.30 J/m² where at most 0.45 was allowed, on 4 independent changes where 8 were needed", "least_change_taken_as_resolved": "1.5 J/m²"}}}, "caution": "Some of these results are doubtful; see the notes after them.", "work_of_adhesion_J_per_m2": 1.12, "work_to_part_J_per_m2": 2.33, "work_to_part_before_sides_relax_J_per_m2": 2.69, "work_to_part_by_PET_MAD_J_per_m2": 1.97, "given_back_as_sides_relax_J_per_m2": {"film": 0.28, "ceramic": 0.08}, "contact_angle_degrees": 0, "metal_surface_energy_J_per_m2": 0.56, "ceramic_surface_energy_mean_of_both_faces_J_per_m2": 3.09, "first_layer_above_highest_ceramic_atom_angstrom": 1.64, "first_layer_to_nearest_ceramic_atom": {"Ca–Mo": {"least_angstrom": 2.97, "mean_angstrom": 3.1, "film_atoms": 11, "film_atoms_near_the_least": 11, "near_means_within_angstrom": 0.35}, "Ca–C": {"least_angstrom": 2.47, "mean_angstrom": 2.91, "film_atoms": 11, "film_atoms_near_the_least": 7, "near_means_within_angstrom": 0.35}}, "in_the_top_angstrom_of_a_cell_of_the_bare_face": "3 Mo and 2 C", "area_angstrom2": 146.9, "film_principal_strains": [0.0411, -0.0374], "angle_as_laid_between_film_shortest_in_plane_bond_and_face_shortest_repeat_degrees": 27.8, "k_mesh": [4, 1, 1], "crystals": ["Mo₂C is indexed in Pbcn, with a = 4.718 Å, b = 6.040 Å, c = 5.197 Å, as DFT relaxed it. It started from the Materials Project's entry mp-1552, which PET-MAD relaxed first."], "structure_relaxed_by_PET_MAD": {"cell_angstrom": [[7.02, 0.0, 0.0], [-2.495, 20.932, 0.0], [0.0, 0.0, 30.919]], "elements": ["Mo", "Mo", "Mo", "Mo", "Mo", "Mo", "Mo", "Mo", "Mo", "C", "C", "C", "C", "C", "C", "Mo", "Mo", "Mo", "Mo", "Mo", "Mo", "C", "C", "C", "C", "C", "C", "Mo", "Mo", "Mo", "Mo", "Mo", "Mo", "Mo", "Mo", "Mo", "Mo", "Mo", "Mo", "Mo", "Mo", "Mo", "Mo", "Mo", "Mo", "C", "C", "C", "C", "C", "C", "Mo", "Mo", "Mo", "Mo", "Mo", "Mo", "C", "C", "C", "C", "C", "C", "Mo", "Mo", "Mo", "Mo", "Mo", "Mo", "Mo", "Mo", "Mo", "Mo", "Mo", "Mo", "Mo", "Mo", "Mo", "Mo", "Mo", "Mo", "C", "C", "C", "C", "C", "C", "Mo", "Mo", "Mo", "Mo", "Mo", "Mo", "C", "C", "C", "C", "C", "C", "Mo", "Mo", "Mo", "Mo", "Mo", "Mo", "Mo", "Mo", "Mo", "Ca", "Ca", "Ca", "Ca", "Ca", "Ca", "Ca", "Ca", "Ca", "Ca", "Ca", "Ca", "Ca", "Ca", "Ca", "Ca", "Ca", "Ca", "Ca", "Ca", "Ca", "Ca", "Ca", "Ca", "Ca", "Ca", "Ca", "Ca", "Ca", "Ca", "Ca", "Ca", "Ca", "Ca", "Ca", "Ca", "Ca", "Ca", "Ca", "Ca", "Ca", "Ca", "Ca", "Ca"], "positions_angstrom": [[2.748, 0.836, 5.5], [-0.423, 7.814, 5.5], [3.425, 14.791, 5.5], [5.554, 0.463, 6.064], [2.382, 7.441, 6.064], [-0.789, 14.418, 6.064], [4.606, 5.487, 6.278], [1.435, 12.465, 6.278], [-1.736, 19.442, 6.278], [4.188, 2.102, 6.064], [1.017, 9.079, 6.064], [4.865, 16.057, 6.064], [2.575, 5.328, 6.086], [-0.597, 12.306, 6.086], [3.252, 19.284, 6.086], [0.549, 5.262, 6.608], [4.397, 12.239, 6.608], [1.226, 19.217, 6.608], [2.688, 3.382, 6.91], [-0.484, 10.36, 6.91], [3.365, 17.337, 6.91], [0.608, 3.217, 6.891], [4.456, 10.195, 6.891], [1.284, 17.172, 6.891], [6.092, 6.743, 7.039], [2.92, 13.72, 7.039], [-0.251, 20.698, 7.039], [5.583, 3.144, 7.264], [2.412, 10.121, 7.264], [-0.76, 17.099, 7.264], [0.728, 1.204, 7.472], [4.576, 8.181, 7.472], [1.404, 15.158, 7.472], [3.727, 0.91, 8.03], [0.555, 7.887, 8.03], [4.404, 14.865, 8.03], [2.688, 6.031, 8.271], [-0.483, 13.009, 8.271], [3.365, 19.986, 8.271], [5.586, 5.739, 8.809], [2.415, 12.717, 8.809], [-0.756, 19.694, 8.809], [0.778, 3.809, 9.06], [4.626, 10.786, 9.06], [1.455, 17.764, 9.06], [0.285, 0.193, 9.286], [4.134, 7.17, 9.286], [0.962, 14.148, 9.286], [5.719, 3.682, 9.286], [2.548, 10.659, 9.286], [-0.624, 17.637, 9.286], [3.641, 3.549, 9.51], [0.47, 10.526, 9.51], [4.318, 17.504, 9.51], [5.888, 1.66, 9.894], [2.708, 8.631, 9.864], [-0.463, 15.608, 9.879], [3.81, 1.516, 10.084], [0.628, 8.49, 10.064], [4.477, 15.467, 10.08], [2.212, 4.965, 10.085], [-0.964, 11.953, 10.077], [2.89, 18.935, 10.074], [1.734, 1.381, 10.295], [5.569, 8.376, 10.258], [2.4, 15.338, 10.29], [0.78, 6.425, 10.518], [4.622, 13.4, 10.534], [1.457, 20.384, 10.536], [3.644, 6.156, 11.056], [0.458, 13.139, 11.066], [4.326, 20.118, 11.063], [5.837, 4.253, 11.316], [2.641, 11.25, 11.299], [-0.496, 18.222, 11.3], [1.818, 3.955, 11.918], [5.635, 10.917, 11.893], [2.464, 17.899, 11.877], [3.978, 2.013, 12.135], [0.764, 8.969, 12.102], [4.633, 15.926, 12.133], [0.309, 5.401, 12.306], [4.129, 12.382, 12.313], [0.996, 19.362, 12.318], [1.904, 1.906, 12.374], [5.735, 8.9, 12.399], [2.558, 15.864, 12.391], [-0.169, 1.792, 12.546], [3.669, 8.767, 12.537], [0.484, 15.724, 12.525], [5.811, 6.865, 12.633], [2.618, 13.823, 12.727], [-0.53, 20.789, 12.742], [3.802, 6.821, 13.304], [0.612, 13.782, 13.343], [4.488, 20.763, 13.336], [5.362, 3.158, 13.199], [2.117, 10.108, 13.151], [-1.031, 17.098, 13.174], [1.74, 6.664, 13.14], [-1.448, 13.587, 13.194], [2.44, 20.602, 13.179], [4.003, 4.73, 13.436], [0.745, 11.659, 13.378], [4.586, 18.628, 13.355], [-0.254, 4.45, 13.929], [3.614, 11.259, 13.862], [0.395, 18.33, 13.903], [9.726, 16.5, 14.877], [6.058, 15.912, 15.47], [8.968, 19.855, 16.132], [5.432, 19.987, 15.821], [2.922, 23.312, 15.61], [6.569, 23.209, 14.856], [2.779, 28.353, 15.477], [6.525, 26.478, 15.998], [3.245, 32.618, 15.941], [6.303, 30.2, 15.496], [6.614, 34.097, 15.773], [4.097, 17.52, 18.868], [7.695, 15.527, 18.937], [4.164, 21.338, 19.103], [7.54, 19.307, 19.269], [4.433, 25.085, 18.782], [7.764, 23.116, 18.862], [4.788, 28.873, 18.969], [8.214, 26.999, 19.154], [5.072, 32.652, 19.154], [1.388, 30.77, 18.834], [1.65, 34.644, 18.998], [6.324, 17.624, 22.216], [2.722, 15.721, 22.216], [6.508, 21.43, 22.216], [2.906, 19.527, 22.216], [6.693, 25.236, 22.216], [3.091, 23.332, 22.216], [6.878, 29.041, 22.216], [3.276, 27.138, 22.216], [7.062, 32.847, 22.216], [3.46, 30.944, 22.216], [3.645, 34.75, 22.216], [8.664, 17.624, 25.419], [5.062, 15.721, 25.419], [8.848, 21.43, 25.419], [5.246, 19.527, 25.419], [2.013, 25.236, 25.419], [5.431, 23.332, 25.419], [2.198, 29.041, 25.419], [5.615, 27.138, 25.419], [2.382, 32.847, 25.419], [5.8, 30.944, 25.419], [5.985, 34.75, 25.419]]}, "structure_relaxed_by_DFT": {"cell_angstrom": [[7.02, 0.0, 0.0], [-2.495, 20.932, 0.0], [0.0, 0.0, 30.919]], "elements": ["Mo", "Mo", "Mo", "Mo", "Mo", "Mo", "Mo", "Mo", "Mo", "C", "C", "C", "C", "C", "C", "Mo", "Mo", "Mo", "Mo", "Mo", "Mo", "C", "C", "C", "C", "C", "C", "Mo", "Mo", "Mo", "Mo", "Mo", "Mo", "Mo", "Mo", "Mo", "Mo", "Mo", "Mo", "Mo", "Mo", "Mo", "Mo", "Mo", "Mo", "C", "C", "C", "C", "C", "C", "Mo", "Mo", "Mo", "Mo", "Mo", "Mo", "C", "C", "C", "C", "C", "C", "Mo", "Mo", "Mo", "Mo", "Mo", "Mo", "Mo", "Mo", "Mo", "Mo", "Mo", "Mo", "Mo", "Mo", "Mo", "Mo", "Mo", "Mo", "C", "C", "C", "C", "C", "C", "Mo", "Mo", "Mo", "Mo", "Mo", "Mo", "C", "C", "C", "C", "C", "C", "Mo", "Mo", "Mo", "Mo", "Mo", "Mo", "Mo", "Mo", "Mo", "Ca", "Ca", "Ca", "Ca", "Ca", "Ca", "Ca", "Ca", "Ca", "Ca", "Ca", "Ca", "Ca", "Ca", "Ca", "Ca", "Ca", "Ca", "Ca", "Ca", "Ca", "Ca", "Ca", "Ca", "Ca", "Ca", "Ca", "Ca", "Ca", "Ca", "Ca", "Ca", "Ca", "Ca", "Ca", "Ca", "Ca", "Ca", "Ca", "Ca", "Ca", "Ca", "Ca", "Ca"], "positions_angstrom": [[2.748, 0.836, 5.5], [-0.423, 7.814, 5.5], [3.425, 14.791, 5.5], [5.554, 0.463, 6.064], [2.382, 7.441, 6.064], [-0.789, 14.418, 6.064], [4.606, 5.487, 6.278], [1.435, 12.465, 6.278], [-1.736, 19.442, 6.278], [4.188, 2.102, 6.064], [1.017, 9.079, 6.064], [4.865, 16.057, 6.064], [2.575, 5.328, 6.086], [-0.597, 12.306, 6.086], [3.252, 19.284, 6.086], [0.549, 5.262, 6.608], [4.397, 12.239, 6.608], [1.226, 19.217, 6.608], [2.688, 3.382, 6.91], [-0.484, 10.36, 6.91], [3.365, 17.337, 6.91], [0.608, 3.217, 6.891], [4.456, 10.195, 6.891], [1.284, 17.172, 6.891], [6.092, 6.743, 7.039], [2.92, 13.72, 7.039], [-0.251, 20.698, 7.039], [5.583, 3.144, 7.264], [2.412, 10.121, 7.264], [-0.76, 17.099, 7.264], [0.728, 1.204, 7.472], [4.576, 8.181, 7.472], [1.404, 15.158, 7.472], [3.727, 0.91, 8.03], [0.555, 7.887, 8.03], [4.404, 14.865, 8.03], [2.688, 6.031, 8.271], [-0.483, 13.009, 8.271], [3.365, 19.986, 8.271], [5.586, 5.739, 8.809], [2.415, 12.717, 8.809], [-0.756, 19.694, 8.809], [0.778, 3.809, 9.06], [4.626, 10.786, 9.06], [1.455, 17.764, 9.06], [0.285, 0.193, 9.286], [4.134, 7.17, 9.286], [0.962, 14.148, 9.286], [5.719, 3.682, 9.286], [2.548, 10.659, 9.286], [-0.624, 17.637, 9.286], [3.641, 3.549, 9.51], [0.47, 10.526, 9.51], [4.318, 17.504, 9.51], [5.896, 1.66, 9.888], [2.72, 8.634, 9.857], [-0.457, 15.608, 9.875], [3.819, 1.523, 10.076], [0.638, 8.497, 10.054], [4.484, 15.472, 10.069], [2.202, 4.968, 10.086], [-0.98, 11.944, 10.089], [2.873, 18.933, 10.08], [1.73, 1.396, 10.305], [5.566, 8.377, 10.273], [2.393, 15.349, 10.306], [0.759, 6.424, 10.508], [4.604, 13.4, 10.539], [1.429, 20.384, 10.539], [3.662, 6.152, 11.07], [0.464, 13.144, 11.084], [4.321, 20.121, 11.084], [5.83, 4.283, 11.306], [2.633, 11.277, 11.301], [-0.508, 18.243, 11.297], [1.784, 3.987, 11.875], [5.602, 10.949, 11.879], [2.424, 17.936, 11.854], [3.974, 2.041, 12.12], [0.759, 8.998, 12.074], [4.623, 15.962, 12.108], [0.294, 5.422, 12.317], [4.098, 12.385, 12.35], [0.962, 19.372, 12.358], [1.901, 1.94, 12.359], [5.739, 8.938, 12.413], [2.557, 15.901, 12.378], [-0.182, 1.832, 12.512], [3.674, 8.808, 12.483], [0.479, 15.768, 12.505], [5.798, 6.89, 12.648], [2.596, 13.855, 12.718], [-0.572, 20.812, 12.72], [3.765, 6.843, 13.272], [0.577, 13.815, 13.367], [4.442, 20.802, 13.343], [5.342, 3.191, 13.242], [2.118, 10.121, 13.175], [-1.065, 17.116, 13.225], [1.714, 6.729, 13.12], [-1.47, 13.645, 13.164], [2.407, 20.67, 13.17], [3.927, 4.725, 13.371], [0.708, 11.667, 13.3], [4.521, 18.638, 13.297], [-0.263, 4.458, 13.929], [3.572, 11.271, 13.899], [0.355, 18.332, 13.929], [9.753, 16.53, 14.856], [6.047, 15.863, 15.458], [8.95, 19.881, 16.144], [5.384, 20.106, 15.776], [2.954, 23.349, 15.64], [6.628, 23.246, 14.81], [2.54, 28.386, 15.475], [6.356, 26.492, 16.031], [3.219, 32.704, 15.95], [6.132, 30.187, 15.432], [6.514, 34.167, 15.746], [4.076, 17.523, 18.756], [7.696, 15.548, 18.862], [4.111, 21.324, 19.072], [7.498, 19.317, 19.206], [4.405, 25.066, 18.873], [7.693, 23.101, 18.796], [4.756, 28.885, 18.926], [8.183, 26.998, 19.084], [5.068, 32.677, 19.087], [1.355, 30.771, 18.686], [1.654, 34.666, 18.908], [6.336, 17.625, 22.139], [2.734, 15.722, 22.139], [6.521, 21.431, 22.139], [2.919, 19.528, 22.139], [6.706, 25.237, 22.139], [3.104, 23.334, 22.139], [6.89, 29.043, 22.139], [3.288, 27.14, 22.139], [7.075, 32.848, 22.139], [3.473, 30.946, 22.139], [3.657, 34.752, 22.139], [8.676, 17.625, 25.342], [5.074, 15.722, 25.342], [8.861, 21.431, 25.342], [5.259, 19.528, 25.342], [2.026, 25.237, 25.342], [5.443, 23.334, 25.342], [2.21, 29.043, 25.342], [5.628, 27.14, 25.342], [2.395, 32.848, 25.342], [5.812, 30.946, 25.342], [5.997, 34.751, 25.342]]}, "work_of_adhesion_is_capped": "The calculated work to part is larger than the metal's own work of cohesion, so the work of adhesion is the latter. The work to part is the interface's, and a margin of under about 0.1 J/m² doesn't settle which would break first.", "notes_on_the_results": {"warnings": ["The first layer's atoms have moved sideways against one another by 0.8 Å in rms, so that layer has turned or rearranged under the rest of the film, and the results are for that structure. In PET-MAD this placing takes 1.97 J/m² to part, against a median of 1.96 for all 16."]}, "run_times": ["search of a film's placings with PET-MAD (152 atoms): 114 s on 16 vCPUs (AMD EPYC).", "r²SCAN+rVV10 relaxation of a slab, 5 runs (44 to 152 atoms): 33 to 566 s each on 16 vCPUs (AMD EPYC, Intel Xeon)."]}